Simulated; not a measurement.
{"formula": "Pu3Ga", "space_group": "Pm-3m", "property": "Bader charges", "method": {"name": "r²SCAN, with Bader's analysis of the density", "program": "our DFT code", "known_error": "In our tests on over 100 crystals, our DFT code's and VASP's mean charges of an element differed by 0.01 e in the median, and by about 0.3 e at most, in perchlorates, where our DFT code's match a calculation with all the electrons."}, "notes": ["A Bader charge is not an oxidation state: in a salt it's usually smaller, and in an alloy it also counts how the atoms share the space.", "Our own script averages the atoms' charges, and gives any maximum of the density on a bond between two like atoms of a non-metal or metalloid to those atoms.", "Electrons between the atoms, as in an electride, count as an atom's unless the density has a maximum there.", "The values leave out spin–orbit coupling.", "The remaining notes are on the crystal's structure and ground state.", "A partly filled 5f shell has several states in r²SCAN, and a calculation can end in one that is up to 0.1 eV per atom above the lowest, with another gap and another ranking of the magnetic orders. In our tests, r²SCAN's volumes for metals with moments on plutonium ran from 6% too small to 10% too large.", "The ground state's moments on plutonium are the spins alone, without the orbital moments that spin–orbit coupling brings. The real moments on plutonium, and their order, may be quite different, and in many such metals they vanish.", "DFT can miss strong correlation in the 5f bands of plutonium, so the real states at the Fermi level may be quite different.", "r²SCAN can give a metal moments that are too large, or that the real one lacks, and can choose the wrong order."], "caution": "The crystal's structure or ground state is in some doubt; see the notes after the results.", "values": {"mean_charges_e": {"Pu": 0.42, "Ga": -1.27}, "mean_basin_volumes_Å3": {"Pu": 24.4, "Ga": 25.1}}, "structure": {"cell": {"a": 4.613}, "sites": [["Pu", "3c", 0, 0.5, 0.5], ["Ga", "1a", 0, 0, 0]], "relaxed_in": "r²SCAN", "starting_structure": "a measured one from the Crystallography Open Database"}, "ground_state": {"method": "r²SCAN", "program": "our DFT code", "energy_above_hull_meV_per_atom": 0, "magnetic_order": "ferromagnetic"}, "notes_on_the_results": {"notes": ["The remaining notes are on the crystal's structure and ground state.", "Its volume ends 7% larger than in the measured structure from which it began, which is beyond the usual error.", "Learned potentials relaxed some other structures of this formula and put them higher, and DFT didn't calculate them, so one may still be lower.", "Spin–orbit coupling takes the ground state's density of states at the Fermi level from 0.62 to 0.95 per eV per atom. So large a change may come from a sharp peak, and is then unreliable."]}, "run_times": {"this_property": ["Our DFT code, r²SCAN single point with Bader charges (4 atoms, 2,000 k-points, spin-polarised): 51 s on 4 vCPUs (Intel Xeon)."]}}